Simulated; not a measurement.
{"formula": "InSbSe", "space_group": "Cm", "property": "lattice thermal conductivity", "of": {"temperature_K": 600}, "method": {"name": "the phonons' Boltzmann equation with three-phonon, four-phonon and isotope scattering, and wave-like tunnelling between branches, on forces from r²SCAN+rVV10", "program": "The DFT code, phono3py 4.13 and FourPhonon 1.3, with our own scripts for the force constants", "known_error": "In our test of r²SCAN+rVV10 near 300 K on 14 crystals of layers or chains, and none of molecules, it was typically a factor of 1.4 from the measured value, and mostly too high."}, "notes": ["The crystal is taken as perfectly ordered, and any mixing of its elements on one kind of site, as in a solid solution, would usually lower the conductivity, and greatly if their masses differ widely.", "The conductivity is a mean over directions, for the perfect lattice as it is at 0 K, whether or not that survives to this temperature.", "The force constants were fitted to the forces in 244 randomly displaced supercells, with Born charges found by perturbation theory with r²SCAN.", "Across weak bonds the value is the least sure: in three layered crystals, other random supercells moved it by 11 to 24%, and the ratio of the best direction to the worst by up to 37%.", "The strongest bonds set the cubic forces' share, which says little of a loosely held atom.", "The carriers' medians are weighted by the heat that each mode carries, and that of the free path needn't be the product of the other two. These medians follow whichever modes still carry the heat, so more scattering can raise them.", "The carriers' speed along a direction is only its part that way, and the figures that name no direction are of the mean.", "Branches are counted from the lowest at each wavevector.", "The phonons' mesh has 2,090 wavevectors, and a listed mode's share of the heat is that of all its equivalent wavevectors together. The modes nearest Γ also stand for the longer waves that the mesh misses, so their shares, and those of the lowest frequencies, depend on the mesh. The four-phonon rates are sampled at random, so the lifetime and share of a mode that is scattered mostly that way can be far off.", "Tunnelling between branches is in the conductivity, and is left out of the shares of the heat and of the medians.", "An element's sites are numbered in the order in which the structure lists them.", "Wavevectors q are in the reciprocal axes of the conventional cell.", "The values leave out spin–orbit coupling.", "The remaining notes are on the crystal's structure and ground state.", "Without spin–orbit coupling, a narrow gap in r²SCAN+rVV10 of a compound of Sb, Te, Hg or Tl can be too wide as well as too narrow."], "structure": {"cell": {"a": 12.872, "b": 4.129, "c": 7.381, "beta": 115.65}, "sites": [["In", "2a", 0, 0, 0], ["In", "2a", 0.2273, 0, 0.6477], ["Sb", "2a", 0.2315, 0, 0.0343], ["Sb", "2a", 0.8854, 0, 0.2563], ["Se", "2a", 0.4497, 0, 0.7414], ["Se", "2a", 0.6363, 0, 0.4209]], "relaxed_in": "r²SCAN+rVV10", "starting_structure": "a calculated one from the Alexandria database"}, "values": {"conductivity_W_per_m_K": 1.4, "conductivity_by_axis_W_per_m_K": {"a": 1.1, "b": 2.2, "c": 0.71}, "principal_conductivities_W_per_m_K": [0.68, 1.1, 2.2], "isotopically_pure_conductivity_W_per_m_K": 1.4, "conductivity_in_100_nm_grains_W_per_m_K": 1.0, "conductivity_by_axis_within_one_100_nm_grain_W_per_m_K": {"a": 0.82, "b": 1.7, "c": 0.5}, "frequency_below_which_heat_is_carried_in_100_nm_grains_cm-1": {"50%": 37, "90%": 74}, "percent_of_heat_by_the_lowest_three_branches_in_100_nm_grains": 68, "lattice_thermal_diffusivity_mm2_per_s": 0.97, "isochoric_heat_capacity_MJ_per_m3_K": 1.39, "heat_carriers": {"median_free_path_nm": 23, "median_speed_km_per_s": 1.6, "median_lifetime_ps": 13, "percent_of_heat_capacity_that_carries_half_the_heat": 1.0}, "heat_carriers_along_the_best_direction": {"median_speed_km_per_s": 1.3, "median_lifetime_ps": 9.6, "percent_of_heat_capacity_that_carries_half_the_heat": 1.2}, "heat_carriers_along_the_worst_direction": {"median_speed_km_per_s": 1.1, "median_lifetime_ps": 19, "percent_of_heat_capacity_that_carries_half_the_heat": 0.28}, "frequency_below_which_heat_is_carried_cm-1": {"50%": 31, "90%": 68}, "percent_of_heat_by_frequency_cm-1": {"0 to 10": 7, "10 to 20": 21, "20 to 30": 20, "30 to 40": 18, "40 to 50": 10, "50 to 60": 9, "60 to 70": 5, "70 to 80": 4, "80 to 90": 3, "over 90": 3}, "percent_of_heat_by_branch": {"1": 23, "2": 27, "3": 26, "4": 6, "5": 5, "6": 5, "7 to 18": 9}, "modes_that_carry_the_most_heat": [{"branch": 3, "at": "q = (0, 1/19, 0)", "equivalent_wavevectors": 2, "frequency_cm-1": 16, "speed_km_per_s": 3.7, "lifetime_ps": 72, "percent_of_heat": 2.8}, {"branch": 3, "at": "q = (1/5, 1/19, −1/11)", "equivalent_wavevectors": 4, "frequency_cm-1": 23, "speed_km_per_s": 3.2, "lifetime_ps": 34, "percent_of_heat": 2.0}, {"branch": 1, "at": "q = (0, 1/19, 0)", "equivalent_wavevectors": 2, "frequency_cm-1": 7, "speed_km_per_s": 1.6, "lifetime_ps": 220, "percent_of_heat": 1.6}, {"branch": 3, "at": "q = (1/5, 1/19, 0)", "equivalent_wavevectors": 4, "frequency_cm-1": 26, "speed_km_per_s": 3.4, "lifetime_ps": 23, "percent_of_heat": 1.5}, {"branch": 3, "at": "q = (0, 1/19, 1/11)", "equivalent_wavevectors": 4, "frequency_cm-1": 23, "speed_km_per_s": 3.7, "lifetime_ps": 19, "percent_of_heat": 1.4}, {"branch": 1, "at": "q = (0, 1/19, 1/11)", "equivalent_wavevectors": 4, "frequency_cm-1": 10, "speed_km_per_s": 1.7, "lifetime_ps": 84, "percent_of_heat": 1.3}, {"branch": 1, "at": "q = (1/5, 0, −1/11)", "equivalent_wavevectors": 2, "frequency_cm-1": 9, "speed_km_per_s": 1.7, "lifetime_ps": 120, "percent_of_heat": 1.2}, {"branch": 2, "at": "q = (0, 0, 1/11)", "equivalent_wavevectors": 2, "frequency_cm-1": 10, "speed_km_per_s": 2.1, "lifetime_ps": 83, "percent_of_heat": 1.2}], "heat_capacity_weighted_anharmonic_linewidth_percent_of_frequency": 3.1, "that_linewidth_without_four_phonon_scattering_percent": 1.6, "cubic_forces_at_classical_thermal_displacements_percent_of_harmonic": 27, "four_phonon_percent_of_heat_carrying_phonons_scattering": 22, "tunnelling_percent_of_conductivity": 6}, "ground_state": {"method": "r²SCAN+rVV10", "program": "dft", "energy_above_hull_meV_per_atom": 31, "magnetic_order": "none"}, "notes_on_the_results": {"notes": ["The direction of the lowest principal value lies 9° from the normal to a and b.", "The conductivity would be 41% higher without four-phonon scattering, and 2% lower in the relaxation-time approximation.", "Our own correction for the longest sound waves, which phono3py's mesh samples poorly, gives 10% of the conductivity.", "The grains' walls are taken to scatter every phonon. The conductivity in grains includes 0.08 W/(m K) of tunnelling, which was calculated again with the walls' scattering added to the modes' widths. The values by axis within one grain include tunnelling.", "Tunnelling isn't calculated again for the mean values without four-phonon scattering and with one isotope of each element, but is held at 0.08 W/(m K).", "By the fitted force constants, the lowest optical mode at Γ is 46 cm⁻¹, with 48% of its kinetic energy on In (25% on In2 and 23% on In1), 39% on Sb (24% on Sb2 and 15% on Sb1) and 13% on Se (12% on Se1); and the lowest mode of the waves that double the cell, at the zone-boundary point q = (1, 0, 0), is 24 cm⁻¹, with 42% of its kinetic energy on In (22% on In1 and 20% on In2), 31% on Se (18% on Se1 and 13% on Se2) and 27% on Sb (17% on Sb2 and 10% on Sb1). Under 40 cm⁻¹ the fit can be off by tens of cm⁻¹, and can hide a weak instability. A mode can be low because its atoms are heavy, so these shares needn't show which atom is held most loosely.", "A separate calculation of its harmonic spectrum, by frozen waves, found no imaginary mode at its own wavevectors."]}, "run_times": {"this_property": ["Drawing of randomly displaced supercells: 2 s on 4 vCPUs (AMD EPYC).", "r²SCAN+rVV10 single point, 152 runs: from 5 s (24 atoms, 12 k-points) to 16 s (30 atoms, 18 k-points) on 16 vCPUs (AMD EPYC), summing to 26 min.", "r²SCAN+rVV10 single point, 96 runs: from 13 s (18 atoms, 12 k-points) to 28 s (30 atoms, 6 k-points) on 4 vCPUs (AMD EPYC), summing to 29 min.", "r²SCAN DFPT permittivity and Born charges with their ground state (6 atoms, 144 k-points, 864-point k-mesh for the density and further k-points of its own for the field's response): 79 s on 16 vCPUs (AMD EPYC).", "phono3py and FourPhonon, phonon Boltzmann transport with three-phonon scattering and randomly sampled four-phonon processes, after a fit of force constants to given forces (6 atoms, 2,090 three-phonon q-points): 7.9 min on 16 vCPUs (AMD EPYC).", "Together these used 11 vCPU-hours."]}}